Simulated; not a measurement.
{"formula": "Nb2SeS3", "space_group": "R-3m", "property": "relaxed structure and formation energy", "method": {"name": "r²SCAN+rVV10", "program": "dft", "known_error": "On layered crystals in our tests, it missed measured formation enthalpies by 0.08 eV per atom and volumes by 1.9% on average. Its competing phases and elements may have used any of our builds. Put on one zero, their energies agreed within 0.13 meV per atom in nine of ten, but about one magnetic run in fifty ended in another state."}, "notes": ["A learned potential took the relaxation's first steps, and DFT finished it. No distortion of lower symmetry was looked for, except any that an order of spins or orbitals brings, so the crystal may be unstable against one.", "The hull is built from a list of measured and predicted phases of these elements, in the same method. Most of those were relaxed by a learned potential and then loosely by DFT, which in a few left the potential's cell as it was.", "In our tests the cohesive energies of 22 transition metals missed by 0.4 eV per atom on average, and a compound carries its elements' errors in proportion.", "The states at the Fermi level are averaged over about 0.1 eV.", "A label such as Nb1 counts that element's sites, in the structure's order.", "The formation energy is relative to bcc Nb, trigonal Se and orthorhombic S₈.", "Our list of phases has no other structure of this formula, so none was compared."], "structure": {"cell": {"a": 6.792, "c": 18.623}, "sites": [["Nb", "3a", 0, 0, 0], ["Nb", "9e", 0.5, 0, 0], ["Se", "6c", 0, 0, 0.2415], ["S", "18h", 0.1667, 0.8333, 0.0812]], "relaxed_in": "r²SCAN+rVV10", "before_relaxation": {"source": "a calculated one from the Alexandria database", "space_group": "R-3m", "cell": {"a": 6.817, "c": 20.484}, "sites": [["Nb", "3a", 0, 0, 0], ["Nb", "9e", 0.5, 0, 0], ["Se", "6c", 0, 0, 0.2485], ["S", "18h", 0.1666, 0.8334, 0.0747]]}}, "values": {"formation_energy_eV_per_atom": -1.12, "energy_above_hull_meV_per_atom": 60, "cohesive_energy_eV_per_atom": 5.37, "band_gap_eV": 0.0, "states_at_fermi_level_per_eV_per_atom": 0.57, "unenhanced_sommerfeld_coefficient_mJ_per_K2_per_mol_of_atoms": 1.34, "density_g_per_cm3": 4.83, "volume_Å3_per_atom": 20.67, "magnetic_order": "none", "dimensions_of_bonding": 2, "is_polar": false, "nearest_neighbours_Å": {"Nb–S": 2.48, "Nb–Se": 2.6}, "neighbours": {"Nb1": "6 S at 2.48 Å [NbS₆ octahedron, angles 87 to 93°]", "Nb2": "4 S at 2.48 Å, 2 Se at 2.60 Å and 6 Nb at 3.40 Å [NbS₄Se₂ octahedron, angles 84 to 96°]", "Se": "3 Nb at 2.60 Å", "S": "3 Nb at 2.48 Å"}, "lowest_mixture_of_other_formulas": [{"formula": "Nb25S48", "space_group": "Cm", "share_of_atoms": 0.427, "formation_energy_eV_per_atom": -1.252, "structure_is_from": "the Materials Project"}, {"formula": "Nb3S5", "space_group": "P1", "share_of_atoms": 0.351, "formation_energy_eV_per_atom": -1.335, "structure_is_from": "the Materials Project"}, {"formula": "NbSe3", "space_group": "P2_1/m", "share_of_atoms": 0.222, "formation_energy_eV_per_atom": -0.801, "structure_is_from": "the Materials Project"}], "energy_above_that_mixture_meV_per_atom": 60}, "notes_on_the_results": {"notes": ["Through its 6 S, Nb1 shares edges with 6 Nb. Through its 2 Se and 4 S, Nb2 shares edges with 6 Nb.", "The strongest bonds, judged by their lengths, form layers, and the shortest contact between those is Se–S at 3.57 Å.", "No lower state came from starting with parallel or opposed spins."]}, "run_times": {"relaxation_and_ground_state": ["The learned potential PET-MAD, first guess at the structure, which DFT may not use (12 atoms): 13 s on 4 vCPUs (AMD EPYC).", "r²SCAN+rVV10 single point, 2 runs (12 atoms): 10 s (50 k-points, spin-polarised) and 20 s (162 k-points, light settings) on 4 vCPUs.", "r²SCAN+rVV10 single point, 8 runs (spin-polarised, light settings): from 6 s (12 atoms, 162 k-points) to 10 s (24 atoms, 81 k-points) on 16 vCPUs (AMD EPYC), summing to 65 s.", "r²SCAN+rVV10 relaxation, 2 runs (12 atoms): 11 s (196 k-points, 7 steps) and 13 s (432 k-points, 5 steps) on 16 vCPUs (AMD EPYC).", "r²SCAN+rVV10 single point with band energies (12 atoms, 6×6×6 k-mesh, bands at 111 k-points): 6 s on 16 vCPUs (AMD EPYC).", "Together these used 28 vCPU-minutes."]}}